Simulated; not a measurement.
{"formula": "Ca2Au2Sn3", "space_group": "C2/m", "property": "electric field gradients and quadrupole couplings", "method": {"name": "r²SCAN", "program": "dft", "known_error": "These runs use's own PAW data, which differ from the ground state's."}, "notes": ["The gradients are for atoms at rest. Vzz is the tensor's principal value of largest size. A coupling is the size of eQVzz/h, for the isotope's tabulated quadrupole moment Q (Stone, IAEA, INDC(NDS)-0833, 2021). A site's number counts its element's sites in the structure's order.", "Spin–orbit coupling is left out, which can move the gradients at and beside Au and Sn. In our tests it moved some heavy elements' by next to nothing, and Bi's in Bi₂Se₃ by over half.", "The remaining notes are on the crystal's structure and ground state.", "r²SCAN puts grey tin, the reference for Sn, about 0.1 eV per atom too far below white tin, the metal (against the real difference in Mehl et al., arXiv:2010.07168). So a metal's formation energy can be about 0.1 eV too high for each Sn atom, as our fit to measured intermetallics also finds, with a wide scatter. That changes its energy above the hull only where elemental Sn is a competing phase."], "caution": "Some of these results are doubtful; see the notes after them.", "values": {"sites": {"Ca": {"Vzz_1e21_V_per_m2": 1.24, "asymmetry": 0.25, "isotope": "43Ca", "quadrupole_coupling_size_MHz": 1.22, "highest_NQR_line_MHz": 0.261}, "Au": {"Vzz_1e21_V_per_m2": 2.02, "asymmetry": 0.95, "Vzz_axis": "at 46° to its shortest bond (to Sn)", "isotope": "197Au", "quadrupole_coupling_size_MHz": 26.7, "highest_NQR_line_MHz": 15.3}, "Sn1": {"Vzz_1e21_V_per_m2": -19.8, "asymmetry": 0.84}, "Sn2": {"Vzz_1e21_V_per_m2": 7.51, "asymmetry": 0.19}}}, "structure": {"cell": {"a": 11.025, "b": 4.379, "c": 7.752, "beta": 111.79}, "sites": [["Ca", "4i", 0.3537, 0, 0.1974], ["Au", "4i", 0.3388, 0, 0.7694], ["Sn", "2a", 0, 0, 0], ["Sn", "4i", 0.1163, 0, 0.4442]], "relaxed_in": "r²SCAN", "starting_structure": "a calculated one from the Alexandria database"}, "ground_state": {"method": "r²SCAN", "program": "dft", "energy_above_hull_meV_per_atom": 133, "magnetic_order": "none"}, "notes_on_the_results": {"notes": ["At Au, a coarser mesh of k-points changes the gradient by 5%.", "By Löwdin's projections in the DFT code, Au's d orbitals hold 9.64 electrons, and dxy + dx²−y² − (dxz + dyz)/2 − dz² is −0.02, with z along the axis of Vzz. These counts move charge from anions to cations, so they compare only between sites with like neighbours, and to about 0.03 electron. A positive imbalance makes Vzz more positive, but uneven p orbitals, which aren't counted, often outweigh it.", "The gradient at Au is less sure than the known error says. Those of linear gold(I) were 11 to 38% too small, and those of square-planar gold(III) up to 1.9 mm/s off, most of all where the measured one is near zero.", "At Ca, Sn1 and Sn2, a coarser mesh of k-points may change the gradient by up to a quarter, or by 0.04 × 10²¹ V/m² where it is small.", "Where the asymmetry is near 1, Vzz's sign and axis say little."]}, "run_times": {"this_property": ["r²SCAN single point with electric field gradients (7 atoms, 2,304 k-points): 44 s on 16 vCPUs (Intel Xeon).", "r²SCAN single point with electric field gradients on a coarser k-mesh as a check (7 atoms, 1,176 k-points): 2.4 min on 4 vCPUs (Intel Xeon).", "r²SCAN single point (7 atoms, 525 k-points): 21 s on 16 vCPUs (Intel Xeon).", "Together these used 27 vCPU-minutes."]}}